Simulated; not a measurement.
{"formula": "C10H18O2", "space_group": "C2", "property": "electric field gradients and quadrupole couplings", "method": {"name": "r²SCAN+rVV10", "program": "dft", "known_error": "In our tests on 74 crystals, 83 quadrupole couplings of various elements lay typically 10% from the measured ones, and within 25% four times in five, though small ones can be far off."}, "notes": ["The gradients are for atoms at rest. Vzz is the tensor's principal value of largest size. A coupling is the size of eQVzz/h, for the isotope's tabulated quadrupole moment Q (Stone, IAEA, INDC(NDS)-0833, 2021). A site's number counts its element's sites in the structure's order.", "Our tests had no ²H. Where water or a CH₃, NH₃ or NH₄ group turns, a measured coupling is an average, and can be far smaller.", "The remaining notes are on the crystal's structure and ground state.", "In a crystal of molecules, the gap in r²SCAN+rVV10 was typically 35 to 45% narrower than by G₀W₀ in our tests."], "caution": "Some of these results are doubtful; see the notes after them.", "values": {"sites": {"C1": {"Vzz_1e21_V_per_m2": 0.42, "asymmetry": 0.99}, "C2": {"Vzz_1e21_V_per_m2": 2.14, "asymmetry": 0.64}, "C3": {"Vzz_1e21_V_per_m2": -0.39, "asymmetry": 0.93}, "C4": {"Vzz_1e21_V_per_m2": -0.22, "asymmetry": 0.69}, "C5": {"Vzz_1e21_V_per_m2": 0.58, "asymmetry": 0.61}, "C6": {"Vzz_1e21_V_per_m2": -0.27, "asymmetry": 0.9}, "C7": {"Vzz_1e21_V_per_m2": 2.55, "asymmetry": 0.65}, "C8": {"Vzz_1e21_V_per_m2": 3.6, "asymmetry": 0.11}, "C9": {"Vzz_1e21_V_per_m2": -0.35, "asymmetry": 0.98}, "C10": {"Vzz_1e21_V_per_m2": 3.88, "asymmetry": 0.13}, "H1": {"Vzz_1e21_V_per_m2": 2.84, "asymmetry": 0.03, "isotope": "2H", "quadrupole_coupling_size_MHz": 0.196, "highest_NQR_line_MHz": 0.148}, "H2": {"Vzz_1e21_V_per_m2": 2.79, "asymmetry": 0.03, "isotope": "2H", "quadrupole_coupling_size_MHz": 0.193, "highest_NQR_line_MHz": 0.146}, "H3": {"Vzz_1e21_V_per_m2": 2.82, "asymmetry": 0.01, "isotope": "2H", "quadrupole_coupling_size_MHz": 0.195, "highest_NQR_line_MHz": 0.146}, "H4": {"Vzz_1e21_V_per_m2": 2.7, "asymmetry": 0.03, "isotope": "2H", "quadrupole_coupling_size_MHz": 0.187, "highest_NQR_line_MHz": 0.141}, "H5": {"Vzz_1e21_V_per_m2": 2.63, "asymmetry": 0.01, "isotope": "2H", "quadrupole_coupling_size_MHz": 0.182, "highest_NQR_line_MHz": 0.137}, "H6": {"Vzz_1e21_V_per_m2": 2.86, "asymmetry": 0.07, "isotope": "2H", "quadrupole_coupling_size_MHz": 0.198, "highest_NQR_line_MHz": 0.152}, "H7": {"Vzz_1e21_V_per_m2": 2.83, "asymmetry": 0.03, "isotope": "2H", "quadrupole_coupling_size_MHz": 0.196, "highest_NQR_line_MHz": 0.148}, "H8": {"Vzz_1e21_V_per_m2": 2.75, "asymmetry": 0.03, "isotope": "2H", "quadrupole_coupling_size_MHz": 0.19, "highest_NQR_line_MHz": 0.144}, "H9": {"Vzz_1e21_V_per_m2": 2.58, "asymmetry": 0.05, "isotope": "2H", "quadrupole_coupling_size_MHz": 0.179, "highest_NQR_line_MHz": 0.136}, "H10": {"Vzz_1e21_V_per_m2": 2.67, "asymmetry": 0.0, "isotope": "2H", "quadrupole_coupling_size_MHz": 0.184, "highest_NQR_line_MHz": 0.138}, "H11": {"Vzz_1e21_V_per_m2": 2.68, "asymmetry": 0.03, "isotope": "2H", "quadrupole_coupling_size_MHz": 0.185, "highest_NQR_line_MHz": 0.14}, "H12": {"Vzz_1e21_V_per_m2": 2.79, "asymmetry": 0.02, "isotope": "2H", "quadrupole_coupling_size_MHz": 0.193, "highest_NQR_line_MHz": 0.146}, "H13": {"Vzz_1e21_V_per_m2": 2.7, "asymmetry": 0.08, "isotope": "2H", "quadrupole_coupling_size_MHz": 0.187, "highest_NQR_line_MHz": 0.144}, "H14": {"Vzz_1e21_V_per_m2": 2.75, "asymmetry": 0.02, "isotope": "2H", "quadrupole_coupling_size_MHz": 0.19, "highest_NQR_line_MHz": 0.143}, "H15": {"Vzz_1e21_V_per_m2": 2.76, "asymmetry": 0.17, "isotope": "2H", "quadrupole_coupling_size_MHz": 0.191, "highest_NQR_line_MHz": 0.151}, "H16": {"Vzz_1e21_V_per_m2": 2.71, "asymmetry": 0.01, "isotope": "2H", "quadrupole_coupling_size_MHz": 0.187, "highest_NQR_line_MHz": 0.141}, "H17": {"Vzz_1e21_V_per_m2": 2.87, "asymmetry": 0.2, "isotope": "2H", "quadrupole_coupling_size_MHz": 0.199, "highest_NQR_line_MHz": 0.159}, "H18": {"Vzz_1e21_V_per_m2": 2.65, "asymmetry": 0.08, "isotope": "2H", "quadrupole_coupling_size_MHz": 0.183, "highest_NQR_line_MHz": 0.141}, "O1": {"Vzz_1e21_V_per_m2": -15.7, "asymmetry": 0.94, "Vzz_axis": "at 86° to the line to its nearest atom, an H", "isotope": "17O", "quadrupole_coupling_size_MHz": 9.7, "highest_NQR_line_MHz": 2.59}, "O2": {"Vzz_1e21_V_per_m2": 15.1, "asymmetry": 0.99, "isotope": "17O", "quadrupole_coupling_size_MHz": 9.35, "highest_NQR_line_MHz": 2.48}}}, "structure": {"cell": {"a": 18.263, "b": 5.748, "c": 8.977, "beta": 95.57}, "sites": [["C", "4c", 0.0457, 0, 0.2147], ["C", "4c", 0.0986, 0.5215, 0.612], ["C", "4c", 0.1012, 0.6212, 0.4583], ["C", "4c", 0.1123, 0.8848, 0.4647], ["C", "4c", 0.1145, 0.5312, 0.8904], ["C", "4c", 0.1189, 0.9996, 0.3122], ["C", "4c", 0.1228, 0.6307, 0.7389], ["C", "4c", 0.158, 0.8691, 0.7361], ["C", "4c", 0.1768, 0.9367, 0.5809], ["C", "4c", 0.1793, 0.8937, 0.2277], ["H", "4c", 0.004, 0.095, 0.2698], ["H", "4c", 0.0252, 0.8232, 0.193], ["H", "4c", 0.0515, 0.0833, 0.1073], ["H", "4c", 0.0504, 0.5759, 0.3891], ["H", "4c", 0.0629, 0.9594, 0.5075], ["H", "4c", 0.0736, 0.3503, 0.6195], ["H", "4c", 0.0835, 0.3686, 0.8826], ["H", "4c", 0.0857, 0.6545, 0.9574], ["H", "4c", 0.119, 0.9964, 0.775], ["H", "4c", 0.1347, 0.1815, 0.3344], ["H", "4c", 0.1462, 0.5403, 0.404], ["H", "4c", 0.1677, 0.4973, 0.9531], ["H", "4c", 0.1655, 0.7164, 0.1914], ["H", "4c", 0.1915, 0.1211, 0.5808], ["H", "4c", 0.2101, 0.9284, 0.9372], ["H", "4c", 0.2255, 0.8371, 0.5566], ["H", "4c", 0.2202, 0.1613, 0.1264], ["H", "4c", 0.2316, 0.886, 0.2986], ["O", "4c", 0.1887, 0.0256, 0.0963], ["O", "4c", 0.2238, 0.883, 0.8367]], "relaxed_in": "r²SCAN+rVV10", "starting_structure": "a measured one from the Crystallography Open Database"}, "ground_state": {"method": "r²SCAN+rVV10", "program": "dft", "energy_above_hull_meV_per_atom": 111, "magnetic_order": "none"}, "notes_on_the_results": {"notes": ["By Löwdin's projections, O1's p orbital along the axis of Vzz holds 1.91 electrons, and the two across it 1.50 each on average; O2's p orbital along the axis of Vzz holds 1.34 electrons, and the two across it 1.78 each on average. These counts move charge from anions to cations, so they compare only between sites with like neighbours, and to about 0.03 electron. In our tests such counts followed large changes of a gradient, but not always those of about 10%.", "Where the asymmetry is near 1, Vzz's sign and axis say little.", "The remaining notes are on the crystal's structure and ground state.", "Its volume ends 5% smaller than in the measured structure from which it began. The calculation leaves out thermal and zero-point expansion."]}, "run_times": {"this_property": ["r²SCAN+rVV10 single point with electric field gradients (60 atoms, 120 k-points): 23 s on 16 vCPUs (Intel Xeon).", "r²SCAN+rVV10 single point (60 atoms, 120 k-points): 44 s on 16 vCPUs (Intel Xeon).", "Together these used 18 vCPU-minutes."]}}